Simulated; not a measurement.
{"formula": "C17H20N2", "space_group": "P2_1", "property": "band gap", "method": {"name": "HSE06, without phonons or spin–orbit coupling, but for the values that name the coupling", "program": "dft", "known_error": ""}, "notes": ["HSE06's band edges were sought on its k-mesh, at points where the ground state's bands lie at or near their edges, and where its own levels pointed to a narrower gap. So a place that symmetry doesn't fix is usually taken from those bands, and is only rough.", "Coordinates of k are in the reciprocal axes of the conventional cell."], "structure": {"cell": {"a": 8.474, "b": 5.972, "c": 13.293, "beta": 90.31}, "sites": [["C", "2a", 0.028, 0, 0.3054], ["C", "2a", 0.0613, 0.8364, 0.3781], ["C", "2a", 0.0641, 0.4535, 0.7842], ["C", "2a", 0.093, 0.2135, 0.3194], ["C", "2a", 0.1235, 0.0571, 0.9655], ["C", "2a", 0.1574, 0.8816, 0.4595], ["C", "2a", 0.1907, 0.2616, 0.4], ["C", "2a", 0.2008, 0.24, 0.9034], ["C", "2a", 0.2275, 0.0953, 0.4722], ["C", "2a", 0.3069, 0.6475, 0.1686], ["C", "2a", 0.3515, 0.9683, 0.6285], ["C", "2a", 0.373, 0.3643, 0.5756], ["C", "2a", 0.3742, 0.2009, 0.8814], ["C", "2a", 0.3841, 0.8486, 0.1892], ["C", "2a", 0.3892, 0.4747, 0.1225], ["C", "2a", 0.4524, 0.0014, 0.9029], ["C", "2a", 0.4583, 0.374, 0.8357], ["H", "2a", 0.0086, 0.6718, 0.3702], ["H", "2a", 0.0002, 0.1006, 0.9785], ["H", "2a", 0.0655, 0.3445, 0.2653], ["H", "2a", 0.0853, 0.5992, 0.8334], ["H", "2a", 0.1257, 0.8983, 0.9248], ["H", "2a", 0.1753, 0.7526, 0.5155], ["H", "2a", 0.1822, 0.0329, 0.038], ["H", "2a", 0.1938, 0.3993, 0.9453], ["H", "2a", 0.1835, 0.6285, 0.1877], ["H", "2a", 0.2438, 0.9324, 0.6709], ["H", "2a", 0.2369, 0.4294, 0.4073], ["H", "2a", 0.2771, 0.4569, 0.6121], ["H", "2a", 0.3212, 0.9841, 0.2257], ["H", "2a", 0.3308, 0.3173, 0.1062], ["H", "2a", 0.3949, 0.8132, 0.595], ["H", "2a", 0.3916, 0.8652, 0.9402], ["H", "2a", 0.3983, 0.5303, 0.8184], ["H", "2a", 0.4402, 0.0292, 0.6812], ["H", "2a", 0.409, 0.4551, 0.5084], ["H", "2a", 0.4738, 0.3594, 0.6266], ["N", "2a", 0.1148, 0.2592, 0.8084], ["N", "2a", 0.3264, 0.1372, 0.5514]], "relaxed_in": "r²SCAN+rVV10", "starting_structure": "a measured one from the Crystallography Open Database"}, "values": {"band_gap_eV": 3.49, "gap_type": "indirect", "valence_top_at": "zone-boundary point k = (0, 0, 0.5)", "conduction_bottom_at": "near k = (0.33, 0.33, −0.11)", "least_direct_gap_eV": 3.53, "least_direct_gap_at": "near k = (0.2, 0.25, −0.05)", "band_gap_with_spin_orbit_eV": 3.49}, "ground_state": {"method": "r²SCAN+rVV10", "program": "dft", "energy_above_hull_meV_per_atom": 149, "band_gap_eV": 2.77, "magnetic_order": "none"}, "notes_on_the_results": {"notes": ["Spin–orbit coupling doesn't change the gap in r²SCAN on this structure, and so is taken not to change HSE06's.", "The remaining notes are on the crystal's structure and ground state.", "Its volume ends 5% smaller than in the measured structure from which it began. The calculation leaves out thermal and zero-point expansion."]}, "run_times": {"this_property": ["HSE06 single point with band energies (78 atoms, 18 k-points, bands at 8 k-points): 85 s on 32 vCPUs (Intel Xeon).", "r²SCAN single point, 2 runs (78 atoms): 7 s (18 k-points) and 32 s (60 k-points) on 16 vCPUs.", "r²SCAN single point with band energies, 2 runs (78 atoms, 18 k-points): 53 s (bands at 89 k-points) and 74 s (bands at 54 k-points) on 16 vCPUs.", "r²SCAN+SOC single point with band energies (78 atoms, 18 k-points, with a search for the band edges over many further k-points): 3.6 min on 16 vCPUs (Intel Xeon).", "Together these used 2.5 vCPU-hours.", "Of these, the runs added for a study of the band edges with spin–orbit coupling (methods run: r²SCAN, r²SCAN+SOC) used 1.7 vCPU-hours.", "A calculation may also rest on runs that weren't added for it."]}}